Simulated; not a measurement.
{"formula": "NiAuBi2", "space_group": "P-3m1", "property": "Bader charges", "method": {"name": "r²SCAN, with Bader's analysis of the density", "program": "our DFT code", "known_error": "In our tests on over 100 crystals, our DFT code's and VASP's mean charges of an element differed by 0.01 e in the median, and by about 0.3 e at most, in perchlorates, where our DFT code's match a calculation with all the electrons."}, "notes": ["A Bader charge is not an oxidation state: in a salt it's usually smaller, and in an alloy it also counts how the atoms share the space.", "Our own script averages the atoms' charges, and gives any maximum of the density on a bond between two like atoms of a non-metal or metalloid to those atoms.", "Electrons between the atoms, as in an electride, count as an atom's unless the density has a maximum there.", "The values leave out spin–orbit coupling."], "structure": {"cell": {"a": 4.36, "c": 5.457}, "sites": [["Ni", "1a", 0, 0, 0], ["Au", "1b", 0, 0, 0.5], ["Bi", "2d", "1/3", "2/3", 0.2098]], "relaxed_in": "r²SCAN", "starting_structure": "a calculated one, made by putting other elements into a structure from the Materials Project or the Crystallography Open Database and relaxing it with the learned potential PET-OMat"}, "values": {"mean_charges_e": {"Ni": -0.13, "Au": -0.55, "Bi": 0.34}, "mean_basin_volumes_Å3": {"Ni": 14.0, "Au": 24.1, "Bi": 25.9}}, "ground_state": {"method": "r²SCAN", "program": "our DFT code", "energy_above_hull_meV_per_atom": 0, "magnetic_order": "none"}, "run_times": {"this_property": ["Our DFT code, r²SCAN single point with Bader charges (4 atoms, 2,250 k-points): 23 s on 4 vCPUs (AMD EPYC)."]}}